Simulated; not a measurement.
{"formula": "YbMo6S8", "space_group": "R-3", "property": "surface energy and work function", "of": {"face": "(1 0 -1 1)", "termination": "half a plane of Yb, with S at 0.83 Å beneath it as cut"}, "method": {"name": "r²SCAN on a slab", "program": "dft", "known_error": "In our r²SCAN tests on four faces of Fe and Ni, work functions were 0.25 to 1.0 eV too low, and Fe's mean surface energy matched measurement; other magnets' are untested."}, "notes": ["The slab was started in the crystal's magnetic order, and no other was tried at the face.", "Its f electrons can settle in other orbitals than the crystal's, which isn't checked directly. In our tests that moved a metal's surface energy by about 0.1 J/m², and made an oxide's far too high.", "The surface stress is rough: in our test on one face of a metal, it went from 0.8 to 1.9 N/m with the mesh and the thickness.", "The moments are sizes, for each element's outermost atoms, however deep those lie. Each is within a sphere whose radius is about 0.4 of its atom's shortest bond, so a change in that bond at the face changes the value by that alone.", "The cut leaves half of one plane on each side, and a face that ends in a whole plane can have very different values.", "The cut breaks 9.5 Yb–S (2.71 to 3.03 Å), 4.7 Mo–S (2.59 Å) and 2.4 Mo–Mo (3.23 Å) bonds per nm², for the two new faces together.", "The slab is bare and stoichiometric. A learned potential (PET-OMat) chose its cut and starting positions, from which r²SCAN relaxed it, with its middle held. A reconstruction may have been missed, and no other thickness was tried.", "The values leave out spin–orbit coupling.", "The remaining notes are on the crystal's structure and ground state.", "r²SCAN binds trivalent Yb too weakly, by about 0.6 eV for each Yb atom beyond its usual error, and divalent YbCl₂ by 0.4, in our tests against measurement. It also puts Yb's filled 4f levels too high, which narrows the gap of a compound of divalent Yb or closes it.", "r²SCAN can give a metal moments that are too large, or that the real one lacks, and can choose the wrong order."], "caution": "Some of these results are doubtful; see the notes after them.", "structure": {"cell": {"a": 9.172, "c": 11.337}, "sites": [["Yb", "3a", 0, 0, 0], ["Mo", "18f", 0.0173, 0.1746, 0.4022], ["S", "6c", 0, 0, 0.2387], ["S", "18f", 0.0014, 0.378, 0.251]], "relaxed_in": "r²SCAN", "starting_structure": "a measured one from the Crystallography Open Database", "slab": {"atoms": 60, "thickness_A": 13.0, "surface_cell": {"a": 6.51, "b": 13.01, "gamma": 89.6}}}, "values": {"surface_energy_J_per_m2": 0.57, "work_function_eV": 4.84, "tensile_surface_stress_averaged_over_directions_N_per_m": -1.6, "outer_atoms_move_out_from_slab_middle_A": {"Yb": -1.63}, "moment_within_spheres_of_topmost_atoms_μB": {"Yb": 0.37}, "their_moment_within_spheres_in_the_crystal_μB": {"Yb": 0.36}}, "ground_state": {"method": "r²SCAN", "program": "dft", "energy_above_hull_meV_per_atom": 0, "magnetic_order": "ferromagnetic", "kind_of_order_is_decided_in_this_method": false}, "notes_on_the_results": {"notes": ["Relaxing forms new Yb–S bonds of 2.73 Å in place of severed ones.", "It moves Yb atoms by up to 1.7 Å, so the values are of a face that has rearranged, and may no longer end as it was cut.", "The remaining notes are on the crystal's structure and ground state.", "The magnetic order is undecided, since the lowest states are too close to rank with confidence.", "The ground state's Fermi level lies about 0.3 eV below a gap of about 1.2 eV, with 2 holes between them for every 15 atoms.", "With an open 4f shell on Yb, the crystal may really have a gap: in our tests r²SCAN left none in NaYbS₂, to which HSE06 gave 2.2 eV."]}, "run_times": {"this_property": ["The learned potential PET-OMat, first guess at the structure, which DFT may not use (15 atoms): 7 s on 4 vCPUs (AMD EPYC).", "The learned potential PET-OMat, screening and relaxations of candidate slabs, 3 runs (at most 96 atoms): from 93 s (1 face) to 6.4 min (15 faces) on 16 vCPUs, summing to 9.7 min.", "r²SCAN relaxation in a fixed cell, 3 runs (spin-polarised, cell with vacuum): from 3.0 min (45 atoms, 24 k-points, 5 steps) to 4.7 min (45 atoms, 24 k-points, 9 steps) on 16 vCPUs (AMD EPYC), summing to 12 min.", "r²SCAN single point, 6 runs (spin-polarised): from 1.9 min (15 atoms, 810 k-points) to 4.8 min (60 atoms, 45 k-points, cell with vacuum) on 16 vCPUs (AMD EPYC), summing to 19 min.", "Together these used 11 vCPU-hours.", "These runs were for 3 cuts of its faces together."]}}